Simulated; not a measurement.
{"formula": "Sr5SeS4", "space_group": "C2/m", "property": "point defect", "of": {"defect": "Li on Sr's site", "site": ["Sr", "4i", 0.3969, 0, 0.6034]}, "method": {"name": "DD-RSH-CAM supercell at one k-point, with the atoms held where r²SCAN+rVV10 left them after a search in PBEsol, and corrected for its size", "program": "VASP 6.6.1, with our DFT code for the band gap and the permittivities, and pydefect 0.10.1 for the correction", "known_error": "Four deep acceptors' levels were 0.4 to 1.2 eV deeper than measured."}, "notes": ["This Li has no valence electron left to give once the defect's charge is −1, so at +1 the further holes are on the host's atoms. Only the nearest neighbours are listed, so longer bonds may be left out.", "The remaining notes are on the crystal's structure and ground state.", "The gap in r²SCAN+rVV10 is typically 20 to 30% too narrow, by our tests."], "caution": "Some of these results are doubtful; see the notes after them.", "values": {"host_band_gap_eV": 4.07, "stable_charges": null, "transition_levels": [{"charges": "+2/+1", "above_valence_band_eV": null, "below_conduction_band_eV": null}, {"charges": "+1/-1", "above_valence_band_eV": null, "below_conduction_band_eV": null}]}, "structure": {"cell": {"a": 14.216, "b": 4.285, "c": 10.502, "beta": 119.5}, "sites": [["Sr", "2a", 0, 0, 0], ["Sr", "4i", 0.2019, 0, 0.8045], ["Sr", "4i", 0.3969, 0, 0.6034], ["Se", "2c", 0, 0, 0.5], ["S", "4i", 0.2007, 0, 0.2981], ["S", "4i", 0.4008, 0, 0.0996]], "relaxed_in": "r²SCAN+rVV10", "starting_structure": "a calculated one from the Alexandria database"}, "ground_state": {"method": "r²SCAN+rVV10", "program": "our DFT code", "energy_above_hull_meV_per_atom": 5, "magnetic_order": "none"}, "notes_on_the_results": {"notes": ["Charges from +3 to −1 were calculated, in a supercell of 50 atoms whose images lie 10.5 Å apart. There, at one mean-value k-point, away from Γ, VASP relaxed 18 defect structures with PBEsol, and then, with r²SCAN+rVV10, the best at each charge that the defect held. A relaxation stops, often at its first step in the second functional, once it is predicted to gain under 4 meV more in the first or 8 meV in the second, and that gain is counted. One that runs out of steps may have up to 50 meV left. The size correction (after Kumagai and Oba) uses a static permittivity of 10.3. Of three sites it is on the one that is lowest at a charge of −1, by 0.02 and 0.04 eV in PBEsol. Its other charges were started only there, and on another site its levels may differ.", "VASP then ran DD-RSH-CAM on five of the defect's structures and on the perfect cell, with the atoms held. Those are the states that were stable in r²SCAN or might become so, and the hybrid hasn't tested any other charge. The valence-band top is the perfect cell's highest level, moved by r²SCAN's step from its k-point to the true top, and the gap of 4.1 eV is DD-RSH-CAM's by our DFT code. DD-RSH-CAM's share of exact exchange falls from 100% at short range to 23% at long range, which is the inverse of the crystal's electronic permittivity, and is half way between at 0.4 Å.", "The study in r²SCAN has these doubts. The closed shell at a charge of +1 came out unstable beside a stable open one, from whose structure it wasn't started. So a lower form or spin of it may have been missed, and its energy and levels aren't settled. The hybrid ran only on its structures, so a level beside a charge of +1 isn't settled here either.", "As the Fermi level rises through the gap, the defect's charge seems to go from +2 to +1, then −1. (+2/+1) isn't settled, and came out 0.75 eV above the valence-band top and 3.32 eV below the conduction-band bottom. (+1/−1) isn't settled, and came out 0.82 eV above the valence-band top and 3.25 eV below the conduction-band bottom. It takes more than one electron at once (negative U), and there the charge 0 lies 0.13 eV higher.", "Counting from the valence-band top, the study from r²SCAN+rVV10's energies, in HSE06's gap of 3.3 eV, has (+2/0) unsettled at 0.00 eV; (0/−1) at 0.67 eV. That puts (0/−1) 2.62 eV below HSE06's conduction-band bottom. That study's energy at a charge of 0 isn't plain r²SCAN's, whose self-interaction tends to spread a carrier. The trapped hole's energy is taken from its orbital, as calculated in the same structure without that carrier. Not all of that study's levels are settled.", "At a charge of −1, it has 1 S at 2.67 Å and 2 Se at 2.71 Å, where Sr had 4 S at 3.00 to 3.04 Å and 2 Se at 3.08 Å (of which 3 S are now 3.46 to 3.55 Å away), and lies 0.6 Å off the site. At a charge of +1, it has 4 S at 2.59 to 3.21 Å and 2 Se at 2.66 Å, where Sr had 4 S at 3.00 to 3.04 Å and 2 Se at 3.08 Å, and lies 0.6 Å off the site, and 2 S atoms have moved 1.1 Å towards the defect's site, and two S have formed a bond of 2.14 Å. At a charge of +2, with one unpaired electron and 84% of the atoms' spin on two S, it has 2 S at 2.45 to 2.52 Å and 2 Se at 2.57 to 2.60 Å, where Sr had 4 S at 3.00 to 3.04 Å and 2 Se at 3.08 Å (of which 2 S are now 3.58 to 3.84 Å away), and lies 1.0 Å off the site, and one S atom has moved 2.5 Å towards the defect's site, and two S have formed a bond of 2.07 Å.", "With self-interaction taken out, the study in r²SCAN traps a hole 0.67 eV from the valence-band top, at a charge of 0. Methods can differ by half an eV or more on such a carrier, even on one structure."]}, "run_times": {"this_property": ["Our DFT code, r²SCAN DFPT permittivity and Born charges with their ground state (10 atoms, 36 k-points, further k-points of its own for the field's response): 18 s on 16 vCPUs (AMD EPYC).", "Our DFT code, RPA@r²SCAN dielectric matrix at one q-point with its ground state (10 atoms, 3 k-points, 1,161 empty bands, 150 eV screening cutoff): 21 s on 16 vCPUs (Intel Xeon).", "Our DFT code, DD-RSH-CAM single point (10 atoms, 36 k-points): 36 s on 16 vCPUs (AMD EPYC).", "Our DFT code, DD-RSH-CAM's screened stand-in single point with band energies (10 atoms, 36 k-points, bands at 1 k-point): 63 s on 16 vCPUs (AMD EPYC).", "Our DFT code, r²SCAN single point, 2 runs (10 atoms): 6 s (36 k-points) and 16 s (144 k-points) on 4 vCPUs (AMD EPYC).", "Our DFT code, r²SCAN single point with band energies (10 atoms, 36 k-points, bands at 86 k-points): 8 s on 16 vCPUs (AMD EPYC).", "Our DFT code, r²SCAN single point with band energies (10 atoms, 36 k-points, bands at 33 k-points): 13 s on 4 vCPUs (AMD EPYC).", "Our DFT code, HSE06 single point with band energies (10 atoms, 36 k-points, bands at 1 k-point): 43 s on 16 vCPUs (Intel Xeon).", "Our DFT code, r²SCAN single point with band energies (10 atoms, 81 k-points, bands at 4 k-points): 12 s on 4 vCPUs (Intel Xeon).", "Our DFT code, r²SCAN DFPT Γ-point phonons, permittivity and Born charges with their ground state (10 atoms, 36 k-points, further k-points of its own for the field's response): 22 s on 16 vCPUs (Intel Xeon).", "pydefect, finite-size charge corrections, 34 runs: 2 to 5 s each on 4 vCPUs (AMD EPYC), summing to 1.7 min.", "Its runs, timed or not, include those on the perfect crystal, and the semilocal search for the defect's structures."]}}